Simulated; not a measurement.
{"formula": "CaPb2I6", "space_group": "R-3m", "property": "band gap", "method": {"name": "HSE06, without phonons or spin–orbit coupling, but for the values that name the coupling", "program": "dft", "known_error": "In our tests on 56 compounds of Tl, Pb or Bi, HSE06 without spin–orbit coupling missed the measured gap by 0.5 eV on average, and was usually too wide."}, "notes": ["The change that spin–orbit coupling makes to the gap is from HSE06 made self-consistent with it.", "If this is a halide perovskite, its gap with the coupling is far too narrow: in our tests by 0.5 eV with germanium, and in static cubic cells by 1.1 to 2.1 with tin and 1.5 with lead."], "structure": {"cell": {"a": 4.529, "c": 63.448}, "sites": [["Ca", "3a", 0, 0, 0], ["Pb", "6c", 0, 0, 0.444], ["I", "6c", 0, 0, 0.0808], ["I", "6c", 0, 0, 0.1927], ["I", "6c", 0, 0, 0.3059]], "relaxed_in": "r²SCAN+rVV10", "starting_structure": "a calculated one, made by putting other elements into a structure from the Materials Project or the Crystallography Open Database and relaxing it with the learned potential PET-OMat"}, "values": {"band_gap_eV": 3.09, "gap_type": "direct", "valence_top_at": "Γ", "conduction_bottom_at": "Γ", "least_direct_gap_eV": 3.09, "band_gap_with_spin_orbit_eV": 2.18, "least_direct_gap_with_spin_orbit_eV": 2.18}, "ground_state": {"method": "r²SCAN+rVV10", "program": "dft", "energy_above_hull_meV_per_atom": 2, "band_gap_eV": 2.73, "band_gap_with_spin_orbit_eV": 1.85, "magnetic_order": "none"}, "run_times": {"this_property": ["HSE06 single point with band energies (9 atoms, 25 k-points, bands at 2 k-points): 29 s on 16 vCPUs (Intel Xeon).", "HSE06 single point (9 atoms, 16 k-points): 7 s on 16 vCPUs (AMD EPYC).", "HSE06+SOC single point (9 atoms, 16 k-points): 84 s on 16 vCPUs (Intel Xeon).", "Together these used 32 vCPU-minutes."]}}